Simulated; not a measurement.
{"formula": "CaV2O6", "space_group": "C2/m", "property": "relaxed structure and ground state", "method": {"name": "MS2", "program": "VASP 6.6.1", "in_general": "The crystal is relaxed with density functional theory in VASP, a plane-wave PAW code, using MS2, a meta-GGA functional, with spin. DFT starts from a learned potential's guess (PET-MAD or PET-OMat) where that lies near the starting structure, and from the starting structure too where the guess goes far. A few collinear magnetic orders are tried wherever a moment survives, and the relaxation keeps the starting symmetry unless such an order lowers it. All this is at 0 K, for perfectly ordered crystals, without zero-point energy, spin–orbit coupling, a Hubbard U or long-range dispersion forces. VASP gives the energies, forces and stresses, and our own optimiser moves the atoms and the cell, with the stress corrected for the finite cutoff. In our tests, runs on one structure settled in states up to 0.17 eV per atom apart, and volumes were up to 8% too small."}, "structure": {"cell": {"a": 10.333, "b": 3.636, "c": 7.165, "beta": 102.6}, "sites": [["Ca", "2a", 0, 0, 0], ["V", "4i", 0.2421, 0, 0.6732], ["O", "4i", 0.1018, 0, 0.7403], ["O", "4i", 0.242, 0, 0.3964], ["O", "4i", 0.3669, 0, 0.8677]], "relaxed_in": "MS2", "starting_structure": "a calculated one from the Materials Project", "before_relaxation": {"space_group": "C2/m", "cell": {"a": 10.053, "b": 3.643, "c": 7.138, "beta": 104.05}, "sites": [["Ca", "2a", 0, 0, 0], ["V", "4i", 0.2327, 0, 0.6695], ["O", "4i", 0.0832, 0, 0.723], ["O", "4i", 0.2498, 0, 0.3978], ["O", "4i", 0.3567, 0, 0.8769]]}}, "values": {"volume_Å3_per_atom": 14.59, "density_g_per_cm3": 3.01, "formation_energy_eV_per_atom": -2.672, "band_gap_eV": 3.17, "least_direct_gap_eV": 3.23, "magnetic_order": "none"}, "notes_on_the_results": {"notes": ["Relaxed CaV₂O₆: space group C2/m, 9 atoms in the primitive cell, 14.59 Å³ per atom, 3.01 g/cm³", "Neighbours: Ca has 6 O (2 at 2.33 and 4 at 2.35 Å) [CaO₆ octahedron, angles 79 to 101°]. V has 5 O (2 at 1.62 to 1.68 and 3 at 1.90 to 1.98 Å, the nearest two 109° apart). O1 has 1 V at 1.62 Å and 1 Ca at 2.33 Å. O2 has 3 V (2 at 1.90 and 1 at 1.98 Å). O3 has 1 V at 1.68 Å and 2 Ca at 2.35 Å. The shortest V–V distance is 3.11 Å, Ca–V 3.63 Å and Ca–Ca 3.64 Å.", "DFT ends in this structure both from the starting structure and from a learned potential's guess.", "Formation energy: −2.672 eV per atom, from fcc Ca (space group Fm-3m), bcc V (space group Im-3m) and O₂ molecules.", "Magnetism: no moments survive from a start with parallel spins.", "Band gap (MS2): 3.17 eV, indirect, from the zone-boundary point k = (1, 0, 0) to the zone-boundary point k = (0.5, 0.5, 0). The least direct gap is 3.23 eV, at the zone-boundary point k = (1, 0, 0). Here k is in the reciprocal axes of the conventional cell."]}, "run_times": {"this_calculation": ["VASP, MS2 single point, 2 runs (9 atoms, spin-polarised, light settings): 4.6 min (36 k-points) and 5.2 min (45 k-points) on 4 vCPUs (AMD EPYC).", "VASP, MS2 single point (9 atoms, 192 k-points): 2.1 min on 16 vCPUs (Intel Xeon).", "The learned potential PET-OMat, finite-difference Hessian to precondition DFT's relaxation, 2 runs (9 atoms): 9 s each on 4 vCPUs (Intel Xeon).", "VASP, MS2 relaxation, 2 runs (9 atoms): 5.4 min (36 k-points, 7 steps) and 5.7 min (30 k-points, 6 steps) on 16 vCPUs.", "VASP, MS2 single point with band energies (9 atoms, 80 k-points, bands at 169 k-points): 4.4 min on 16 vCPUs (Intel Xeon).", "Together these used 5.4 vCPU-hours."]}}